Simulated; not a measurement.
{"formula": "ZrTi2Se6", "space_group": "C2/m", "property": "plasma frequency and Fermi velocity", "method": {"name": "r²SCAN+rVV10", "program": "Our DFT code and BoltzTraP2 26.3.1", "known_error": "In our tests on 28 metals, its plasma frequencies missed the measured ones by 13% in the median and were mostly too high, most of all in the magnets Fe and FeSn, at 1.7 and 2.6 times the measured."}, "notes": ["BoltzTraP2 interpolated the bands from 770 irreducible k-points. The sums over the Fermi surface are at 300 K, without spin–orbit coupling. The plasma frequency is Drude's, unscreened. All electrons are taken to have one mean free path λ, which isn't calculated. Correlations that make electrons heavier are left out."], "caution": "Some of these results are doubtful; see the notes after them.", "structure": {"cell": {"a": 16.308, "b": 3.635, "c": 7.598, "beta": 106.52}, "sites": [["Zr", "2a", 0, 0, 0], ["Ti", "4i", 0.3304, 0, 0.6641], ["Se", "4i", 0.1712, 0, 0.0975], ["Se", "4i", 0.1686, 0, 0.5739], ["Se", "4i", 0.4953, 0, 0.7409]], "relaxed_in": "r²SCAN+rVV10", "starting_structure": "a calculated one from the Alexandria database"}, "values": {"plasma_frequency_eV": 0.76, "rms_fermi_velocity_1e5_m_per_s": 2.66, "resistivity_times_mean_free_path_1e-16_ohm_m2": 253, "lowest_plasma_frequency_eV": 0.3, "highest_plasma_frequency_eV": 0.91, "resistivity_times_mean_free_path_along_best_axis_1e-16_ohm_m2": 186, "resistivity_times_mean_free_path_along_worst_axis_1e-16_ohm_m2": 923}, "ground_state": {"method": "r²SCAN+rVV10", "program": "our DFT code", "energy_above_hull_meV_per_atom": 26, "magnetic_order": "none"}, "repeats": [{"of": "a sum over the Fermi surface", "report": ["Fermi surface at 300 K, on the structure that our DFT code relaxed, by BoltzTraP2 on VASP's bands in r²SCAN+rVV10 without spin–orbit coupling.", "The plasma frequency is 0.30 eV at 18° from [10−1] and 0.89 across that direction, with a root mean square of 0.75. The root-mean-square velocity is 2.64 × 10⁵ m/s. On its own k-mesh and at 300 K, this sum has 0.074 states per eV and atom at the Fermi level.", "With one mean free path for all electrons, the resistivity times that path is 191 × 10⁻¹⁶ Ω m² along b, 192 at 23° from [101] and 950 at 18° from [10−1], with a harmonic mean of 261.", "Each run chooses its own uniform k-mesh, which here has 2,916 points, so part of any difference from another run may be the mesh's."], "run_times": {"this_calculation": ["BoltzTraP2, band interpolation and Boltzmann transport, 3 runs (9 atoms, 5 bands): from 3 s (112 irreducible k-points) to 6 s (770 irreducible k-points) on 4 vCPUs (AMD EPYC), summing to 13 s."]}}], "notes_on_the_results": {"notes": ["The plasma frequency is 0.30 eV at 18° from [10−1] and 0.91 across that direction, with a root mean square of 0.76. On their own k-mesh, these sums have 0.076 states per eV and atom at the Fermi level.", "The resistivity times λ is 923 × 10⁻¹⁶ Ω m² at 18° from [10−1] and 186 across that direction, with a harmonic mean of 253.", "In this method it has few carriers, whose number rests on a slight overlap of the bands, so these figures are only rough.", "The remaining notes are on the crystal's structure and ground state.", "The ground state's bands, in r²SCAN+rVV10, touch or overlap only slightly, and that functional can close a real gap."]}, "run_times": {"this_property": ["Our DFT code, r²SCAN+rVV10 single point with band energies, 5 runs (9 atoms, 240 k-points): from 11 s (bands at 112 k-points) to 18 s (bands at 770 k-points) on 16 vCPUs (AMD EPYC), summing to 70 s.", "BoltzTraP2, band interpolation and Boltzmann transport, 3 runs (9 atoms, 5 bands): from 3 s (112 irreducible k-points) to 4 s (770 irreducible k-points) on 4 vCPUs (AMD EPYC), summing to 10 s.", "Together these used 19 vCPU-minutes."]}}